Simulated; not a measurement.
{"formula": "Ba2InBiP", "space_group": "P2_1/m", "property": "Bader charges", "method": {"name": "r²SCAN+rVV10, with Bader's analysis of the density", "program": "our DFT code", "known_error": "In our tests on over 100 crystals, our DFT code's and VASP's mean charges of an element differed by 0.01 e in the median, and by about 0.3 e at most, in perchlorates, where our DFT code's match a calculation with all the electrons."}, "notes": ["A Bader charge is not an oxidation state: in a salt it's usually smaller, and in an alloy it also counts how the atoms share the space.", "Our own script averages the atoms' charges, and gives any maximum of the density on a bond between two like atoms of a non-metal or metalloid to those atoms.", "Electrons between the atoms, as in an electride, count as an atom's unless the density has a maximum there.", "The values leave out spin–orbit coupling."], "values": {"mean_charges_e": {"Ba": 1.3, "In": -0.03, "Bi": -1.02, "P": -1.55}, "mean_basin_volumes_Å3": {"Ba": 31.4, "In": 31.9, "Bi": 54.8, "P": 37.6}}, "structure": {"cell": {"a": 7.971, "b": 4.703, "c": 10.47, "beta": 107.73}, "sites": [["Ba", "2e", 0.2094, 0.25, 0.389], ["Ba", "2e", 0.2253, 0.25, 0.9779], ["In", "2e", 0.5086, 0.25, 0.7754], ["Bi", "2e", 0.7119, 0.25, 0.3186], ["P", "2e", 0.833, 0.25, 0.8192]], "relaxed_in": "r²SCAN+rVV10", "starting_structure": "a calculated one from the Alexandria database"}, "ground_state": {"method": "r²SCAN+rVV10", "program": "our DFT code", "energy_above_hull_meV_per_atom": 83, "magnetic_order": "none"}, "run_times": {"this_property": ["Our DFT code, r²SCAN+rVV10 single point with Bader charges (10 atoms, 240 k-points): 20 s on 16 vCPUs (AMD EPYC)."]}}